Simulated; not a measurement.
{"formula": "MoBr3", "space_group": "P6_3/mcm", "property": "magnetic ordering temperature, exchange couplings and magnons", "method": {"name": "r²SCAN+U+rVV10 (U = 2.7 eV on Mo) fit to collinear orders' energies, with a classical Monte Carlo", "program": "The DFT code and UppASD 6.0.2", "known_error": "On oxides and fluorides with a U it was mostly too low, and came within a quarter of the measured ordering temperature for 7 of 9 in our first test but only 1 of 11 in a second, where it gave 0.1 to 2 times the measured one, and it was far too high for a ferromagnetic iodide."}, "notes": ["The couplings are from the energies of collinear orders, with the relaxed crystal held. 14 runs were made, in cells of up to 32 atoms. The k-meshes have 12 to 18 points.", "The magnons are from linear spin-wave theory without anisotropy.", "The Curie–Weiss temperature is much rougher than an ordering temperature, and can have the wrong sign where couplings compete.", "A coupling's neighbours are the number of such pairs that an atom of its first site has, on average.", "With the same couplings, quantum spins S would have mean-field and Curie–Weiss temperatures (S + 1)/S times as large as these classical ones.", "With a U the couplings and magnons may still be too strong. Classical spins order too low, which can hide that in the temperature.", "The remaining notes are on the crystal's structure and ground state.", "A real form can lie above another if it is made at high pressure or temperature. DFT can also misrank two forms, as r²SCAN puts rutile above anatase, and hcp Co above bcc.", "r²SCAN+U+rVV10 can choose the wrong magnetic order, or give one to a crystal that really has none."], "caution": "Some of these results are doubtful; see the notes after them.", "values": {"neel_temperature_K": null, "mean_field_temperature_K": 602, "curie_weiss_temperature_K": -640, "model_keeps_the_order": true, "magnon_bandwidth_meV": 101, "fastest_magnon_speed_km_per_s": 49, "slowest_magnon_speed_km_per_s": 6.0, "mean_spins_with_what_they_induce_μB": {"Mo": 3.0}, "chief_couplings": [{"pair": "Mo–Mo", "distance_Å": 3.21, "neighbours": 2, "spins": "opposed", "J_meV": -79.7}, {"pair": "Mo–Mo", "distance_Å": 6.42, "neighbours": 2, "spins": "parallel", "J_meV": -2.4}, {"pair": "Mo–Mo", "distance_Å": 7.3, "neighbours": 12, "spins": "opposed", "J_meV": -0.09}]}, "structure": {"cell": {"a": 6.558, "c": 6.422}, "sites": [["Mo", "2b", 0, 0, 0], ["Br", "6g", 0.3158, 0, 0.25]], "relaxed_in": "r²SCAN+U+rVV10 (U = 2.7 eV on Mo)", "starting_structure": "a measured one from the Crystallography Open Database"}, "measured": ["Measurements find no magnetic order, at 5 K, by inelastic neutron scattering, on a powder, for the crystal whose published structure has space group Pmmn (with a spin-singlet ground state; Teeter et al., arXiv:2510.12613, 2025)."], "ground_state": {"method": "r²SCAN+U+rVV10", "program": "dft", "energy_above_hull_meV_per_atom": 31, "magnetic_order": "antiferromagnetic"}, "notes_on_the_results": {"notes": ["They are fitted to E = −Σ J e·e over pairs of unit vectors, so a positive J favours parallel spins. There are 6 couplings, out to 7.3 Å, which take in those of longer bonds. Of the couplings, 2 are too small to tell from none, and taken as none. The fit misses the energies by 0.20 meV per spin, where those energies span 160 meV per spin.", "All of one atom's couplings add up to: Mo +156 meV. In such a sum each counts as positive where it favours this order. In the model, parallel spins lie 160 meV per spin above this order, with the structure held.", "In the model this order is stable against every small turn, so no spiral, canting or other order lies lower.", "In a classical Monte Carlo (UppASD) it orders at 69 K, against 602 K in mean field. Its couplings of over a twentieth of the strongest join the spins only into chains. The Monte Carlo's figure then rests on what little holds the order together, and on the shape of the sample that was simulated, so it isn't given as a value. Whether and where the real crystal orders would also depend on quantum fluctuations and on the anisotropy, which is left out.", "The remaining notes are on the crystal's structure and ground state.", "The crystal's relaxation began in space group Pmmn with 16 atoms in the primitive cell, and ended within 0.03 Å of the higher symmetry of space group P6_3/mcm.", "The crystal lies 31 meV per atom above another structure of this formula, one built by analogy with a form of CrBr₃, in space group R-3.", "The gap in r²SCAN+U+rVV10 may be too narrow, but a U on Mo or W can also open a gap in a crystal that is really a metal.", "A U works against bonds between atoms of Mo or W, and favours moments in their place: in our tests with r²SCAN, it removed the pairs of MoO₂'s measured structure, and took the real La₂Mo₂O₇ from 9 to 67 meV per atom above the hull. Here such atoms have moments and lie near enough to bond, so those moments, the structure and any gap may be false, and the crystal may seem more stable than it is."]}, "run_times": {"this_property": ["r²SCAN+U+rVV10 single point, 4 runs (16 atoms, 18 k-points, spin-polarised): 22 to 30 s each on 4 vCPUs (AMD EPYC), summing to 1.7 min.", "r²SCAN+U+rVV10 single point, 10 runs (32 atoms, spin-polarised): from 13 s to 23 s (both of those: 12 k-points) on 16 vCPUs (AMD EPYC), summing to 2.5 min.", "UppASD, classical Heisenberg Monte Carlo temperature scan with the model's ground state and spin waves (4 spins and 32 couplings per cell, supercells of some thousands of spins): 19 s on 16 vCPUs (AMD EPYC).", "Together these used 52 vCPU-minutes."]}}